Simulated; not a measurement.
{"formula": "CaMgIn", "space_group": "P-62m", "property": "relaxed structure and formation energy", "method": {"name": "r²SCAN", "program": "dft", "known_error": "On alloys and other crystals with few anions or none in our tests, it missed measured formation enthalpies by 0.05 eV per atom and volumes by 1.5% on average. Its competing phases and elements may have used any of our builds. Put on one zero, their energies agreed within 0.13 meV per atom in nine of ten, but about one magnetic run in fifty ended in another state."}, "notes": ["DFT took every step of the relaxation. No distortion of lower symmetry was looked for, except any that an order of spins or orbitals brings, so the crystal may be unstable against one.", "The hull is built from a list of measured and predicted phases of these elements, in the same method. Most of those were relaxed by a learned potential and then loosely by DFT, which in a few left the potential's cell as it was.", "The states at the Fermi level are averaged over about 0.1 eV.", "A label such as In1 counts that element's sites, in the structure's order.", "The formation energy is relative to fcc Ca, hcp Mg and tetragonal In.", "Our list of phases has no other structure of this formula, so none was compared."], "caution": "Some of these results are doubtful; see the notes after them.", "values": {"formation_energy_eV_per_atom": -0.422, "energy_above_hull_meV_per_atom": 0, "cohesive_energy_eV_per_atom": 2.49, "band_gap_eV": 0.0, "states_at_fermi_level_per_eV_per_atom": 0.25, "unenhanced_sommerfeld_coefficient_mJ_per_K2_per_mol_of_atoms": 0.59, "density_g_per_cm3": 3.69, "volume_Å3_per_atom": 26.9, "magnetic_order": "none", "dimensions_of_bonding": 3, "is_polar": false, "nearest_neighbours_Å": {"Mg–In": 3.02, "Ca–In": 3.26}, "neighbours": {"Ca": "5 In (4 at 3.26 and 1 at 3.32 Å), 6 Mg (2 at 3.45 and 4 at 3.53 Å) and 2 Ca at 3.87 Å", "Mg": "4 In (2 at 3.02 and 2 at 3.12 Å) and 6 Ca (2 at 3.45 and 4 at 3.53 Å)", "In1": "6 Mg at 3.02 Å and 3 Ca at 3.32 Å", "In2": "3 Mg at 3.12 Å and 6 Ca at 3.26 Å"}, "shortest_distances_of_other_pairs_Å": {"Mg–Mg": 3.87, "In–In": 3.87}, "lowest_mixture_of_other_formulas": [{"formula": "Ca3Mg7In4", "space_group": "C2/m", "share_of_atoms": 0.467, "formation_energy_eV_per_atom": -0.296, "structure_is_from": "Alexandria"}, {"formula": "CaIn", "space_group": "I4/mmm", "share_of_atoms": 0.333, "formation_energy_eV_per_atom": -0.586, "structure_is_from": "the Materials Project"}, {"formula": "Ca2Mg3In", "space_group": "P6_3/mmc", "share_of_atoms": 0.2, "formation_energy_eV_per_atom": -0.287, "structure_is_from": "our own calculations"}], "energy_above_that_mixture_meV_per_atom": -32}, "structure": {"cell": {"a": 8.494, "c": 3.874}, "sites": [["Ca", "3f", 0.3909, 0, 0], ["Mg", "3g", 0.727, 0, 0.5], ["In", "1a", 0, 0, 0], ["In", "2d", "1/3", "2/3", 0.5]], "relaxed_in": "r²SCAN", "before_relaxation": {"source": "a calculated one from the Open Quantum Materials Database", "space_group": "P-62m", "cell": {"a": 8.282, "c": 4.12}, "sites": [["Ca", "3f", 0.4012, 0, 0], ["Mg", "3g", 0.737, 0, 0.5], ["In", "1a", 0, 0, 0], ["In", "2d", "1/3", "2/3", 0.5]]}}, "notes_on_the_results": {"notes": ["Started from a learned potential's guess instead, DFT relaxes the crystal into another form, which isn't clearly lower.", "No moments survive from a start with parallel spins."]}, "run_times": {"relaxation_and_ground_state": ["The learned potential PET-MAD, first guess at the structure, which DFT may not use (9 atoms): 10 s on 4 vCPUs (AMD EPYC).", "r²SCAN single point, 12 runs (9 atoms): from 11 s (225 k-points, light settings) to 30 s (200 k-points, spin-polarised, light settings) on 4 vCPUs (AMD EPYC), summing to 4.0 min.", "r²SCAN single point, 3 runs (18 atoms, spin-polarised, light settings): from 13 s (100 k-points) to 27 s (144 k-points) on 16 vCPUs (AMD EPYC), summing to 56 s.", "r²SCAN relaxation, 2 runs (9 atoms): 13 s (112 k-points, 2 steps) and 37 s (200 k-points, 8 steps) on 4 vCPUs (AMD EPYC).", "r²SCAN relaxation, 4 runs (9 atoms): from 12 s (225 k-points, 5 steps) to 16 s (539 k-points, 5 steps) on 16 vCPUs (AMD EPYC), summing to 54 s.", "r²SCAN single point with band energies (9 atoms, 250 k-points, bands at 108 k-points): 14 s on 16 vCPUs (AMD EPYC).", "Together these used 53 vCPU-minutes."]}}